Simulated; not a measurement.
{"formula": "YHf2F11", "space_group": "Ibam", "property": "electric field gradients and quadrupole couplings", "method": {"name": "r²SCAN", "program": "dft", "known_error": "In our tests on 74 crystals, 83 quadrupole couplings of various elements lay typically 10% from the measured ones, and within 25% four times in five, though small ones can be far off."}, "notes": ["The gradients are for atoms at rest. Vzz is the tensor's principal value of largest size. A coupling is the size of eQVzz/h, for the isotope's tabulated quadrupole moment Q (Stone, IAEA, INDC(NDS)-0833, 2021). A site's number counts its element's sites in the structure's order.", "Spin–orbit coupling is left out, which can move the gradients at and beside Hf. In our tests it moved some heavy elements' by next to nothing, and Bi's in Bi₂Se₃ by over half.", "The remaining notes are on the crystal's structure and ground state.", "The gap of a halide in r²SCAN is typically 25 to 35% too narrow, by our tests."], "values": {"sites": {"Y": {"Vzz_1e21_V_per_m2": 5.87, "asymmetry": 0.24}, "Hf": {"Vzz_1e21_V_per_m2": -14.9, "asymmetry": 0.25, "Vzz_axis": "at 52° to its shortest bond (to F)", "isotope": "177Hf", "quadrupole_coupling_size_MHz": 1211, "highest_NQR_line_MHz": 258}, "F1": {"Vzz_1e21_V_per_m2": 10.6, "asymmetry": 0.58}, "F2": {"Vzz_1e21_V_per_m2": 10.3, "asymmetry": 0.14}, "F3": {"Vzz_1e21_V_per_m2": 7.63, "asymmetry": 0.47}, "F4": {"Vzz_1e21_V_per_m2": 7.38, "asymmetry": 0.36}}}, "structure": {"cell": {"a": 7.698, "b": 9.872, "c": 10.589}, "sites": [["Y", "4a", 0, 0, 0.25], ["Hf", "8j", 0.1365, 0.3186, 0], ["F", "4d", 0.5, 0, 0], ["F", "8j", 0.129, 0.7176, 0], ["F", "16k", 0.1011, 0.1814, 0.1399], ["F", "16k", 0.2297, 0.0751, 0.3675]], "relaxed_in": "r²SCAN", "starting_structure": "a calculated one from the Alexandria database"}, "ground_state": {"method": "r²SCAN", "program": "dft", "energy_above_hull_meV_per_atom": 7, "magnetic_order": "none"}, "run_times": {"this_property": ["r²SCAN single point with electric field gradients (28 atoms, 96 k-points): 11 s on 16 vCPUs (AMD EPYC)."]}}